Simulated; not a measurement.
{"formula": "ScHfCoRu", "space_group": "F-43m", "property": "Mössbauer parameters", "of": {"nucleus": "99Ru"}, "method": {"name": "r²SCAN", "program": "dft", "known_error": "In our tests its isomer shifts missed 11 measured ones by 0.06 mm/s on average, of a range of 1.9."}, "notes": ["The parameters are for atoms at rest. Velocities are for the γ ray of 89.4 keV. The coupling is eQVzz, for the excited level's tabulated quadrupole moment Q of +231 mb (Stone, IAEA, INDC(NDS)-0833, 2021).", "The hyperfine field rests on the calculated magnetic order, leaves out its orbital and dipolar parts, which can be as large, and isn't given as a value. In our tests on two oxides, with parallel spins, it was 0.9 and 2.9 times the measured one.", "The isomer shift is against Ru metal, from the density at the nucleus by a straight line that is fitted to the measured shifts of 11 sites. Four of those are complex ions, which we calculated in salts of our own choice. We haven't compared this nucleus's calculated couplings with measured ones.", "Spin–orbit coupling is left out, which can move the gradients at and beside Hf. In our tests it moved some heavy elements' by next to nothing, and Bi's in Bi₂Se₃ by over half.", "The gradients are those of the magnetic state, whose order, uneven filling of the orbitals or slight distortion can give a site a gradient or an asymmetry that the structure's symmetry forbids.", "The remaining notes are on the crystal's structure and ground state.", "r²SCAN puts the magnetic metals Cr, Fe and Co too low in energy beside many of their compounds, so one that has been made can seem unstable, most of all where that element is among its competing phases.", "r²SCAN can give a metal moments that are too large, or that the real one lacks, and can choose the wrong order."], "caution": "The crystal's structure or ground state is in some doubt; see the notes after the results.", "values": {"sites": {"Ru": {"isomer_shift_mm_per_s": 0.13, "quadrupole_coupling_mm_per_s": -0.09, "Vzz_1e21_V_per_m2": -1.2, "asymmetry": 0, "Vzz_axis": "along ⟨100⟩", "contact_hyperfine_field_T": null}}}, "structure": {"cell": {"a": 6.364}, "sites": [["Sc", "4a", 0, 0, 0], ["Hf", "4b", 0.5, 0.5, 0.5], ["Co", "4c", 0.25, 0.25, 0.25], ["Ru", "4d", 0.75, 0.75, 0.75]], "relaxed_in": "r²SCAN", "starting_structure": "a calculated one from the Alexandria database"}, "ground_state": {"method": "r²SCAN", "program": "dft", "energy_above_hull_meV_per_atom": 22, "magnetic_order": "antiferromagnetic"}, "notes_on_the_results": {"notes": ["At Ru the calculation gives a contact hyperfine field of size 5.2 T.", "By Löwdin's projections, Ru's d orbitals hold 7.53 electrons, and dxy + dx²−y² − (dxz + dyz)/2 − dz² is 0.00, with z along the axis of Vzz. These counts move charge from anions to cations, so they compare only between sites with like neighbours, and to about 0.03 electron. A positive imbalance makes Vzz more positive, but uneven p orbitals, which aren't counted, often outweigh it.", "The structure's symmetry would allow no gradient at Ru, but the magnetic order, or a distortion too slight to be shown, breaks that symmetry.", "The remaining notes are on the crystal's structure and ground state.", "In its magnetic order, a distortion strains the crystal by up to 0.2%, which is averaged out in the structure that is given."]}, "run_times": {"this_property": ["r²SCAN single point with electric field gradients, 2 runs (8 atoms, spin-polarised): 44 s (1,372 k-points) and 73 s (2,916 k-points) on 16 vCPUs (Intel Xeon).", "r²SCAN single point (8 atoms, 640 k-points, spin-polarised): 2.0 min on 4 vCPUs (Intel Xeon).", "Together these used 39 vCPU-minutes."]}}